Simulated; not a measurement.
{"formula": "C10H11BrN4", "space_group": "P-1", "property": "effective masses", "method": {"name": "r²SCAN+rVV10 without spin–orbit coupling or phonons, as the bare bands' conductivity masses, averaged over each edge's carriers at 300 K", "program": "The DFT code and BoltzTraP2 26.3.1"}, "notes": ["A carrier's mass is the harmonic mean over directions.", "The distance to the next band is the least at one k-point, among the states within 0.1 eV of the edge.", "Values are capped at 50 mₑ. A heavier mass is only rough, and the interpolation's noise can make it far too light.", "Coordinates of k are in the reciprocal axes of the conventional cell.", "The remaining notes are on the crystal's structure and ground state.", "In a crystal of molecules, the gap in r²SCAN+rVV10 was typically 35 to 45% narrower than by G₀W₀ in our tests."], "values": {"electron_mass_mₑ": 4.4, "electron_masses_by_direction_mₑ": {"at 13° from the normal to the ab plane": 1.9, "at 11° from [110]": 9.2, "at 22° from the normal to the bc plane": 18}, "electron_density_of_states_mass_mₑ": 6.4, "effective_density_of_conduction_states_at_300_K_per_cm3": 4.1e+20, "conduction_bottom_at": "Γ", "distance_to_the_next_conduction_band_eV": 0.13, "hole_mass_mₑ": 6.2, "hole_masses_by_direction_mₑ": {"at 5° from the normal to the ab plane": 2.6, "along b": 11, "normal to the bc plane": "over 50"}, "hole_density_of_states_mass_mₑ": 8.5, "effective_density_of_valence_states_at_300_K_per_cm3": 6.2e+20, "valence_top_at": "zone-boundary point k = (0.5, 0, 0.5)", "distance_to_the_next_valence_band_eV": 0.2}, "structure": {"cell": {"a": 5.583, "b": 9.477, "c": 10.036, "alpha": 85.72, "beta": 85.36, "gamma": 84.38}, "sites": [["C", "2i", 0.0143, 0.3719, 0.3049], ["C", "2i", 0.1608, 0.0497, 0.7358], ["C", "2i", 0.1589, 0.5538, 0.7906], ["C", "2i", 0.1743, 0.9535, 0.8464], ["C", "2i", 0.2883, 0.4176, 0.7391], ["C", "2i", 0.3613, 0.2646, 0.9496], ["C", "2i", 0.3676, 0.0692, 0.6527], ["C", "2i", 0.3987, 0.8839, 0.8739], ["C", "2i", 0.419, 0.0089, 0.3146], ["C", "2i", 0.4283, 0.7887, 0.9936], ["H", "2i", -0.0085, 0.1105, 0.7162], ["H", "2i", 0.015, 0.9346, 0.9113], ["H", "2i", 0.0505, 0.5275, 0.8836], ["H", "2i", 0.1118, 0.2769, 0.2656], ["H", "2i", 0.1384, 0.4428, 0.3357], ["H", "2i", 0.1569, 0.3477, 0.7138], ["H", "2i", 0.1724, 0.2519, 0.9742], ["H", "2i", 0.2549, -0.0001, 0.3794], ["H", "2i", 0.2899, 0.6247, 0.8145], ["H", "2i", 0.3647, 0.1429, 0.5648], ["H", "2i", 0.409, 0.4393, 0.6505], ["N", "2i", 0.2392, 0.7403, 0.0724], ["N", "2i", 0.3214, 0.6614, 0.174], ["N", "2i", 0.4001, 0.0976, 0.2059], ["N", "2i", 0.4363, 0.3412, 0.8386], ["Br", "2i", 0.1573, 0.6966, 0.5253]], "relaxed_in": "r²SCAN+rVV10", "starting_structure": "a measured one from the Crystallography Open Database"}, "ground_state": {"method": "r²SCAN+rVV10", "program": "dft", "energy_above_hull_meV_per_atom": 274, "magnetic_order": "none"}, "notes_on_the_results": {"notes": ["Holes, whose edge lies at the zone-boundary point k = (0.5, 0, 0.5): 2.64 mₑ at 5° from the normal to the ab plane, 10.7 along b and 130 normal to the bc plane, with a harmonic mean of 6.24. Their density-of-states mass, with all bands and valleys, is 8.52 mₑ. At the edge's own wavevector, the next band lies 0.46 eV lower. Among the states within 0.1 eV of the edge, that vertical distance falls to about 0.20 eV."], "on_the_method": {"known_error": "We have no test on crystals of molecules or on bands as narrow as its electrons' and holes', whose masses depend strongly on the functional, and whose real carriers often hop as small polarons."}}, "run_times": {"this_property": ["r²SCAN+rVV10 single point with band energies, 6 runs (52 atoms, 20 k-points): from 6 s (bands at 1 k-point) to 46 s (bands at 309 k-points) on 16 vCPUs, summing to 2.5 min.", "BoltzTraP2, band interpolation and Boltzmann transport (52 atoms, 7 bands, 347 irreducible k-points): 4 s on 4 vCPUs (Intel Xeon).", "Together these used 41 vCPU-minutes."]}}